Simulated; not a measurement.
{"formula": "MgS2O6F2", "space_group": "P-3", "property": "Seebeck coefficient against doping and temperature", "of": {"carriers": "electrons"}, "method": {"name": "Boltzmann equation at a constant relaxation time, on HSE06's bands with spin–orbit coupling, as our own script fitted them to its levels and r²SCAN's", "program": "The DFT code and BoltzTraP2 26.3.1", "known_error": "In our only tests with gaps over 1 eV in r²SCAN, on three oxides and TiCoSb, whose gaps reach 2.2 eV, it fell short of all 14 measured coefficients, typically by a third."}, "notes": ["BoltzTraP2 interpolated the bands from 106 k-points that symmetry leaves distinct, and misses further points near the edges by about 1 meV.", "Each mass is that of one parabolic band with as many electrons and the same conductivity or Seebeck coefficient.", "The values without an axis are for grains of all orientations side by side.", "While one sign of carrier conducts, the coefficient depends on how the relaxation time changes with energy, and not on its length. The second set of values has scattering in proportion to the density of states, which in doped crystals missed measurements by more, nearly always falling short, and sometimes had the wrong sign.", "The highest power factor is sought among the dopings of 10¹⁷ to 10²¹ per cm³ that give the coefficient the carriers' own sign, and leave the Fermi level within 0.5 eV of the gap.", "Doping only moves the Fermi level in the static crystal's bands, which is crude at 10²¹ per cm³. Phonon drag and polarons are left out, and whether the crystal can be so doped or so heated isn't calculated.", "The remaining notes are on the crystal's structure and ground state.", "The gap in r²SCAN+rVV10 is typically 20 to 30% too narrow, by our tests."], "caution": "Some of these results are doubtful; see the notes after them.", "structure": {"cell": {"a": 5.038, "c": 6.515}, "sites": [["Mg", "1a", 0, 0, 0], ["S", "2d", "1/3", "2/3", 0.2345], ["O", "6g", 0.0851, 0.3654, 0.1827], ["F", "2d", "1/3", "2/3", 0.4734]], "relaxed_in": "r²SCAN+rVV10", "starting_structure": "a guess, made by putting other elements into another crystal's structure, and relaxing or resizing it with learned potentials"}, "values": {"net_doping_per_cm3": [1e+18, 1e+19, 1e+20, 1e+21], "seebeck_coefficient_microvolt_per_K": {"300 K": [-424, -232, -79, null], "600 K": [-514, -318, -139, null], "900 K": [-567, -370, -183, null]}, "seebeck_coefficient_with_scattering_by_density_of_states_microvolt_per_K": {"300 K": [-375, -188, -53, null], "600 K": [-466, -272, -102, null], "900 K": [-519, -322, -140, null]}, "seebeck_coefficient_by_axis_microvolt_per_K": {"a": {"300 K": [-424, -232, -79, null], "600 K": [-514, -318, -139, null], "900 K": [-567, -370, -183, null]}, "c": {"300 K": [-425, -232, -79, null], "600 K": [-515, -318, -140, null], "900 K": [-568, -371, -184, null]}}, "conductivity_over_relaxation_time_1e18_per_ohm_m_s": {"300 K": [0.048, 0.48, 4.6, null], "600 K": [0.047, 0.47, 4.6, null], "900 K": [0.046, 0.46, 4.5, null]}, "conductivity_over_relaxation_time_by_axis_1e18_per_ohm_m_s": {"a": {"300 K": [0.048, 0.48, 4.7, null], "600 K": [0.047, 0.47, 4.6, null], "900 K": [0.046, 0.46, 4.5, null]}, "c": {"300 K": [0.047, 0.47, 4.6, null], "600 K": [0.046, 0.46, 4.5, null], "900 K": [0.045, 0.45, 4.5, null]}}, "fermi_level_above_the_conduction_band_bottom_eV": {"300 K": [-0.06, 0.0, 0.13, null], "600 K": [-0.18, -0.06, 0.11, null], "900 K": [-0.32, -0.13, 0.08, null]}, "conductivity_mass_in_electron_masses": {"300 K": [0.59, 0.59, 0.61, null], "600 K": [0.6, 0.6, 0.61, null], "900 K": [0.61, 0.62, 0.63, null]}, "seebeck_mass_in_electron_masses": {"300 K": [0.58, 0.58, 0.59, null], "600 K": [0.59, 0.59, 0.59, null], "900 K": [0.59, 0.59, 0.59, null]}, "highest_power_factor_over_relaxation_time_1e10_W_per_m_K2_s": {"300 K": 3.2, "600 K": 8.9, "900 K": 16}, "doping_at_that_power_factor_per_cm3": {"300 K": 4e+19, "600 K": 1e+20, "900 K": 2e+20}, "seebeck_coefficient_at_that_power_factor_microvolt_per_K": {"300 K": -130, "600 K": -132, "900 K": -135}, "gap_of_these_bands_eV": 8.36}, "ground_state": {"method": "r²SCAN+rVV10", "program": "dft", "energy_above_hull_meV_per_atom": 0, "magnetic_order": "none"}, "notes_on_the_results": {"notes": ["The bands are r²SCAN's, corrected by a fit to HSE06's own levels at 54 k-points. Near the edges the fit misses a point that is left out of it by about 1 meV, on average.", "The bands have a gap of 8.36 eV, against a gap of 7.10 eV in r²SCAN with spin–orbit coupling.", "Within 0.3 eV of their bottom, the conduction bands have minima at Γ (one valley).", "A null Seebeck coefficient at one doping is where the Fermi level would lie over 0.5 eV beyond the gap, which wasn't calculated."]}, "run_times": {"this_property": ["r²SCAN single point, 2 runs (11 atoms): 6 s (81 k-points) and 9 s (288 k-points) on 4 vCPUs.", "r²SCAN single point with band energies, 2 runs (11 atoms, 81 k-points): 4 s (bands at 25 k-points) and 11 s (bands at 88 k-points) on 4 vCPUs (AMD EPYC).", "r²SCAN+SOC single point with band energies, 4 runs (11 atoms, 81 k-points): from 6 s (bands at 8 k-points) to 13 s (bands at 67 k-points) on 16 vCPUs (AMD EPYC), summing to 38 s.", "Gaussian-process model of a hybrid's correction to the bands, 3 runs: 1 s each on 4 vCPUs (Intel Xeon), summing to 3 s.", "HSE06+SOC single point with band energies, 2 runs (11 atoms, 36 k-points, light settings): 51 s (bands at 20 k-points) and 52 s (bands at 26 k-points) on 16 vCPUs (AMD EPYC).", "BoltzTraP2, band interpolation and Boltzmann transport (11 atoms, 7 bands, 106 irreducible k-points): 5 s on 4 vCPUs (Intel Xeon).", "BoltzTraP2, band interpolation and search for valleys (11 atoms, 7 bands, 106 irreducible k-points): 2 s on 4 vCPUs (Intel Xeon).", "Together these used 40 vCPU-minutes."]}}